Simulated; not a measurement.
{"formula": "YScRhPt", "space_group": "P4mm", "property": "electric field gradients and quadrupole couplings", "method": {"name": "r²SCAN", "program": "dft", "known_error": "These runs use's own PAW data, which differ from the ground state's."}, "notes": ["The gradients are for atoms at rest. Vzz is the tensor's principal value of largest size. A coupling is the size of eQVzz/h, for the isotope's tabulated quadrupole moment Q (Stone, IAEA, INDC(NDS)-0833, 2021).", "Spin–orbit coupling is left out, which can move the gradients at and beside Pt. In our tests it moved some heavy elements' by next to nothing, and Bi's in Bi₂Se₃ by over half.", "We haven't compared a gradient at Pt with measurement, so the known error doesn't cover it."], "caution": "Some of these results are doubtful; see the notes after them.", "structure": {"cell": {"a": 3.324, "c": 6.808}, "sites": [["Y", "1a", 0, 0, 0], ["Sc", "1a", 0, 0, 0.4933], ["Rh", "1b", 0.5, 0.5, 0.2687], ["Pt", "1b", 0.5, 0.5, 0.7251]], "relaxed_in": "r²SCAN", "starting_structure": "a calculated one from the Alexandria database"}, "values": {"sites": {"Y": {"Vzz_1e21_V_per_m2": -3.35, "asymmetry": 0.0}, "Sc": {"Vzz_1e21_V_per_m2": 0.33, "asymmetry": 0.0, "isotope": "45Sc", "quadrupole_coupling_size_MHz": 1.78, "highest_NQR_line_MHz": 0.382}, "Rh": {"Vzz_1e21_V_per_m2": -0.13, "asymmetry": 0.0}, "Pt": {"Vzz_1e21_V_per_m2": -3.4, "asymmetry": 0.0, "Vzz_axis": "along c (towards a neighbouring Rh)"}}}, "ground_state": {"method": "r²SCAN", "program": "dft", "energy_above_hull_meV_per_atom": 104, "magnetic_order": "none"}, "notes_on_the_results": {"notes": ["By Löwdin's projections in the DFT code, Pt's d orbitals hold 9.05 electrons, and dxy + dx²−y² − (dxz + dyz)/2 − dz² is +0.02, with z along the axis of Vzz. These counts move charge from anions to cations, so they compare only between sites with like neighbours, and to about 0.03 electron. A positive imbalance makes Vzz more positive, but uneven p orbitals, which aren't counted, often outweigh it.", "The gradient at Pt is what is left of large parts that cancel.", "At Y, Sc and Rh, a coarser mesh of k-points may change the gradient by up to a quarter, or by 0.04 × 10²¹ V/m² where it is small."]}, "run_times": {"this_property": ["r²SCAN single point with electric field gradients (4 atoms, 13,520 k-points): 94 s on 4 vCPUs (Intel Xeon).", "r²SCAN single point with electric field gradients on a coarser k-mesh as a check (4 atoms, 5,184 k-points): 37 s on 4 vCPUs (Intel Xeon).", "r²SCAN single point (4 atoms, 2,744 k-points): 28 s on 4 vCPUs (Intel Xeon).", "Together these used 11 vCPU-minutes."]}}